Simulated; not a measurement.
{"formula": "La2C2O", "space_group": "C2/c", "property": "optical response and colour of a metal", "method": {"name": "r²SCAN", "program": "dft", "known_error": "In our tests on 21 metals, its reflectance near 633 nm missed the measured one by 4 percentage points in the median, but by 19 to 28 in copper, TiN and AuAl₂, and in an earlier test by 38 in VN."}, "notes": ["The spectrum is that of independent particles, without local fields or spin–orbit coupling. The free electrons' damping isn't calculated, but taken as 0.1 eV. The transitions between bands are smeared by 0.1 eV, and their lifetimes, which would smooth peaks and dips, are left out.", "A reflectance is a flat surface's at normal incidence, and the colour is that of its mirror reflection in daylight. They and ε are means over polarisations. The film is free-standing and has that mean ε, and the sunlight is AM1.5G. The sphere is far smaller than the wavelength, and a value for a range is a mean over photon energy. The dip is the lowest clear local minimum from 390 to 750 nm, and its place is only rough.", "r²SCAN misplaces the f levels of La, so the transitions from or to them are unreliable.", "The lowest plasmon is taken as the first energy at which ε₁ rises through zero with an ε₂ under 2, or under 5 if that zero is sharp. The strongest peak of energy loss can lie far higher."], "structure": {"cell": {"a": 13.701, "b": 4.364, "c": 6.747, "beta": 108.81}, "sites": [["La", "8f", 0.1289, 0.1673, 0.0951], ["C", "8f", 0.2257, 0.3701, 0.5206], ["O", "4e", 0, 0.9597, 0.25]], "relaxed_in": "r²SCAN", "starting_structure": "a calculated one from the Alexandria database"}, "values": {"unscreened_plasma_energy_of_free_electrons_eV": 1.93, "least_unscreened_plasma_energy_over_polarisations_eV": 0.6, "polarisation_of_plasmon_and_onset": "in the direction in which the crystal conducts best", "lowest_plasmon_eV": 2.55, "interband_onset_eV": null, "width_of_clear_window_above_plasmon_eV": 0.0, "reflectance_percent": {"450 nm": 21, "550 nm": 35, "633 nm": 45, "650 nm": 46}, "permittivity_at_633_nm": {"ε1": 1.6, "ε2": 6.2}, "dip_in_reflectance": {"wavelength_nm": 400, "reflectance_percent": 12}, "interband_ε2": {"0.5 eV": 31, "0.75 eV": 20, "1 eV": 13, "1.25 eV": 10, "1.5 eV": 7.0, "2 eV": 6.1, "3 eV": 2.4, "5 eV": 4.0}, "colour_CIELAB": {"L*": 66, "a*": 4, "b*": 22, "C*": 22}, "sunlight_absorbed_by_an_opaque_piece_percent": 59, "daylight_through_a_10_nm_film_percent": 59, "width_of_hyperbolic_range_eV": 1.02, "absorption_of_a_small_sphere_in_water_um2_per_um3": {"400 to 700 nm": 29, "700 to 1350 nm": 7.5}, "mean_interband_ε2_from_800_to_2500_nm": 15}, "ground_state": {"method": "r²SCAN", "program": "dft", "energy_above_hull_meV_per_atom": 63, "magnetic_order": "none"}, "notes_on_the_results": {"notes": ["The free electrons' plasma energy is 1.93 eV (2.8 along b, 1.7 along c and 0.6 perpendicular to the bc plane). The plasmon is given for light polarised in the direction in which the crystal conducts best. With the transitions between bands, the lowest plasmon lies at 2.55 eV, where that polarisation's ε₁ rises through zero and ε₂, with the free electrons' part, is 1.9.", "Up to 8 eV, the mean ε₂ of the transitions between bands has local peaks of 32 at 0.5 eV and 5.0 at 5.3 eV. For light polarised in the direction in which the crystal conducts best, the ε₂ of the transitions between bands is already over 1 at 0.3 eV, the lowest energy that is looked at, so no onset is given. It is over 1 at the plasmon, so no clear window, in which it would stay under 1, opens there.", "At 633 nm, by axis, ε is −3.9 + 2.8i along b, −0.12 + 8.8i at 17° from c and 8.8 + 7.0i at 36° from a. Depending on the polarisation, the reflectance runs from 32 to 62%, a contrast of 31 points by the unrounded values.", "Between 0.5 and 5 eV, a small sphere of it in water absorbs with its most prominent peak at 2.08 eV, where its cross-section for each volume is 39 μm² per μm³ and ε is −2.7 + 2.5i for the polarisation that absorbs most. The sphere's plasmon needs ε₁ near −3.5 and a small ε₂.", "From 1.05 eV to 2.07 eV the crystal is hyperbolic: ε₁ is negative for one polarisation and positive for another, and in both larger in size than ε₂. The loss matters least at 1.48 eV, where ε is −11 + 6.3i along b and 9.7 + 5.8i nearly perpendicular to the bc plane. Its lower end is set by the negative ε₁, and just beyond it ε is −21 + 21i along b. Its upper end is set by the positive ε₁, and just beyond it ε is 7.6 + 7.6i at 30° from a."]}, "run_times": {"this_property": ["r²SCAN single point with independent-particle optics (10 atoms, 360 k-points, 180-point k-mesh for the optics, 141 bands, k·p interpolation between the k-points): 46 s on 16 vCPUs (AMD EPYC)."]}}